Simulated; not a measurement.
{"formula": "RbLiZrS3", "space_group": "Cmcm", "property": "effective masses", "method": {"name": "r²SCAN without spin–orbit coupling or phonons, as the bare bands' conductivity masses, averaged over each edge's carriers at 300 K", "program": "The DFT code and BoltzTraP2 26.3.1", "known_error": "In our tests against HSE06 with spin–orbit coupling, r²SCAN's mean masses were 8% off for the electrons of 12 semiconductors and 13% off for the holes of nine, which were mostly too light."}, "notes": ["A carrier's mass is the harmonic mean over directions.", "The distance to the next band is the least at one k-point, among the states within 0.1 eV of the edge.", "Values are capped at 50 mₑ. A heavier mass is only rough, and the interpolation's noise can make it far too light.", "Coordinates of k are in the reciprocal axes of the conventional cell.", "The remaining notes are on the crystal's structure and ground state.", "The gap in r²SCAN is typically 20 to 30% too narrow, by our tests."], "values": {"electron_mass_mₑ": 0.61, "electron_masses_by_direction_mₑ": {"along c": 0.33, "along a": 0.52, "along b": "over 50"}, "electron_density_of_states_mass_mₑ": 1.8, "effective_density_of_conduction_states_at_300_K_per_cm3": 6.1e+19, "conduction_bottom_at": "zone-boundary point k = (0.5, 0.5, 0)", "distance_to_the_next_conduction_band_eV": 0.87, "hole_mass_mₑ": 0.62, "hole_masses_by_direction_mₑ": {"along a": 0.29, "along c": 0.81, "along b": 7.2}, "hole_density_of_states_mass_mₑ": 1.0, "effective_density_of_valence_states_at_300_K_per_cm3": 2.6e+19, "valence_top_at": "Γ", "distance_to_the_next_valence_band_eV": 0.04}, "structure": {"cell": {"a": 3.826, "b": 14.48, "c": 10.042}, "sites": [["Rb", "4c", 0, 0.2624, 0.25], ["Li", "4c", 0, 0.5423, 0.25], ["Zr", "4a", 0, 0, 0], ["S", "4c", 0, 0.9512, 0.25], ["S", "8f", 0, 0.383, 0.5447]], "relaxed_in": "r²SCAN", "starting_structure": "a calculated one from the Open Quantum Materials Database"}, "ground_state": {"method": "r²SCAN", "program": "dft", "energy_above_hull_meV_per_atom": 0, "magnetic_order": "none"}, "notes_on_the_results": {"notes": ["Electrons, whose edge lies at the zone-boundary point k = (0.5, 0.5, 0): 0.33 mₑ along c, 0.52 along a and 2300 along b, with a harmonic mean of 0.61. Their density-of-states mass, with all bands and valleys, is 1.80 mₑ. At the edge's own wavevector, the next band lies 0.97 eV higher. Among the states within 0.1 eV of the edge, that vertical distance falls to about 0.87 eV."]}, "run_times": {"this_property": ["r²SCAN single point with band energies, 2 runs (12 atoms, 48 k-points): 7 s (bands at 1 k-point) and 13 s (bands at 48 k-points) on 4 vCPUs (Intel Xeon).", "r²SCAN single point with band energies, 5 runs (12 atoms, 48 k-points): from 9 s (bands at 256 k-points) to 17 s (bands at 320 k-points) on 16 vCPUs (Intel Xeon), summing to 70 s.", "BoltzTraP2, band interpolation and Boltzmann transport (12 atoms, 7 bands, 757 irreducible k-points): 27 s on 4 vCPUs (AMD EPYC).", "Together these used 22 vCPU-minutes."]}}